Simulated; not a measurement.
{"defect": "interstitial Na", "place": "1.6 Å into the amorphous SiO₂ from interface 2, monoclinic HfO₂(001) over amorphous SiO₂", "stack": "monoclinic HfO₂(001) on amorphous SiO₂", "series": ["interstitial Na in a stack of monoclinic HfO₂(001) on amorphous SiO₂, by its depth at interface 2, monoclinic HfO₂(001) over amorphous SiO₂"], "model": "The clean cell has 267 atoms and is 11.5 × 11.6 Å in the plane. It repeats 13 Å of monoclinic HfO₂ and 14 Å of amorphous SiO₂, with no vacuum. The periodic stack has 13 Å of monoclinic HfO₂(001), at its own lattice, and 14 Å of amorphous SiO₂, with two abrupt interfaces and no hydrogen. The glass was melted and quenched between the crystal's faces, with springs to keep the crystal whole, on the learned potential NEP89, and then annealed on the learned potential PET-MAD, while a restraint kept the layers from polarising along the normal. This one was chosen from 8 that r²SCAN relaxed, by their energies, gaps, built-in fields and odd coordinations. r²SCAN aged it by keeping whichever of 377 local disturbances lowered it, and relaxed its atoms and its period. It is one model of many possible local structures.", "method": "Plane-wave PAW DFT in our DFT code, with waves that fade out about a cutoff of 510 eV and end at 561, the one k-point (¼, ¼, ¼) and 0.01 eV of Gaussian smearing. The meta-GGA r²SCAN and the screened hybrid HSE06 each relaxed all the atoms, at a fixed lattice. The learned potential PET-MAD, which knows no charge, relaxed 110 starts near this site and proposed 15 forms. Rough neutral single points, and then the relaxed states' orbitals, suggested which charges could be stable with the Fermi level between about -0.6 and 6.9 eV on HSE06's scale below. No charge past ±4 was tried, nor past ±2 in a cell that differs from the clean one only by an O atom or an added H. r²SCAN relaxed the likeliest forms, and some that were built by rule, with the charge +1 or 0. In each charge that it held, it also relaxed any new form among the lowest two that another learned potential found from those forms and 32 or more distortions. That search had two rounds, whose starts and forms are counted together, repeats included. The second had more and other distortions, and handed up to twice as many forms to r²SCAN. HSE06 relaxed the lowest of them and further starts, with the charge +1 or 0. Each charge's lowest state was then solved again, in every functional, with a free spin and a search for lower electronic states. A charge counts only if it stays at the defect. Its periodic images are removed by this study's own solution of Komsa and Pasquarello's model, with a Gaussian charge and a fitted dipole between layers of calculated permittivity, lined up at the far atoms. As a check, HSE06 relaxed each state again in a cell of twice the area, without that search. A layer's band edges are calculated apart, in the same functional on a k-mesh, and lined up by the potential at its inner atoms. They are the bulk material's, and lack a thin layer's confinement, though a monolayer's are those of the lone sheet. A crystal's have r²SCAN's shift from spin–orbit coupling, which nothing else has, and a glass's lie in the tails of its bands. No energy has vibrations or temperature.", "known_errors": "Against 10 measured levels of dangling bonds at Si and SiC under SiO₂, HSE06 was 0.58 eV off on average (28% of the gap). That failed our check, as it did no better between like cases than predicting no change. On Si its +1/0 levels were on average 0.31 eV too low (28%), and its 0/−1 levels 0.13 eV too high (12%). On SiC those of a C adatom over a second-layer C, which may not be the measured centre, were 2.01 eV too high (62%). Against 46 measured levels of main-group defects in bulk crystals, placed in the middle of such stacks' channels, HSE06 gave a value for 43, and was 0.13 eV off on average (7% of the gap). That missed our marks, but beat predicting no change between like cases. Against 24 measured levels of transition metals placed likewise, HSE06 was 0.18 eV off on average (13% of the gap). That passed our check. Against 9 measured levels in insulators, which are less surely assigned, HSE06 gave a value for 7, and was 0.54 eV off on average (8% of the insulator's calculated gap), mostly too low. That missed our marks, but beat predicting no change between like cases. Against 36 measured valence offsets at insulators, HSE06 was 0.73 eV off on average (36% of their size), mostly too low. That missed our marks, but beat predicting no change between like cases. HSE06's isotropic hyperfine couplings were a median of 22% from 9 measured ones. That missed our marks, but beat predicting no change between like cases. This stack's HSE06 barrier for holes from monoclinic HfO₂ into amorphous SiO₂, as a mean over its interfaces, is 0.44 eV (43%) under the median of 2 laboratories' measurements. A 4×4 k-mesh moved r²SCAN's formation energies of seven defects by up to 0.03 eV (about 1%) in a stack on Si that is 12 Å wide, and a Si vacancy's by 0.18 eV (about 5%) in one of 11 Å. The search for forms had one round unless the method says two, and it can miss a lower one, above all in a glass. After one round, a harder search put some charge over 0.1 eV lower in r²SCAN in 18 of 70 random defects, by 0.55 eV on average (19% of those formation energies) and up to 1.3. After two, a third round did so in 8 of 50 others, by 0.47 eV on average (23% of those formation energies) and up to 1.0. A state with fewer than two unpaired electrons had our DFT code's light search for lower electronic states, and its standard one lowered none of 180 such states. In 139 defects, VASP's r²SCAN levels on the same structures differed by 0.02 eV on average (0.8% of the first layer's HSE06 gap).", "notes": ["None of the other charges that were tried gave HSE06 a deep level in that range. This cell can't show a shallow level.", "The defect may have further levels in its own layer's wider gap, since a charge whose orbital lies in the bands of monoclinic HfO₂ can't be kept on it here."], "conventions": "Edges, levels and orbitals count from each functional's own valence edge of monoclinic HfO₂, where that layer comes nearest to the defect. A formation energy has the Fermi level there, and exchanges atoms with bcc Na. A solid element has its r²SCAN structure, a dense k-mesh, and no spin unless it's Cr, Mn, Fe, Co or Ni. A hybrid's energy for a metal is a doubtful zero, as the program often warned there of an unstable state, and its search lowered Co and Ni by 0.1 to 0.3 eV an atom. Atoms keep their numbers in the clean stack. The near atoms' places count from the defect's centre, with z across the layers. Each is at its periodic image nearest that, so a bond may cross the cell's edge. An IAO charge is an atom's charge in our DFT code's intrinsic atomic orbitals.", "band_edges_eV": {"HSE06": {"monoclinic HfO₂": {"valence": 0.0, "conduction": 5.68}, "amorphous SiO₂": {"valence": -0.61, "conduction": 6.86}}, "HISS": {"monoclinic HfO₂": {"valence": 0.0, "conduction": 6.51}, "amorphous SiO₂": {"valence": -0.67, "conduction": 7.87}}, "TASK": {"monoclinic HfO₂": {"valence": 0.0, "conduction": 5.51}, "amorphous SiO₂": {"valence": -0.54, "conduction": 7.96}}, "r²SCAN": {"monoclinic HfO₂": {"valence": 0.0, "conduction": 4.58}, "amorphous SiO₂": {"valence": -0.5, "conduction": 5.86}}, "G₀W₀ from HSE06, in the bulk crystal, on HSE06's scale, with no like correction to the defect's levels": {"known_error": "G₀W₀'s edges aren't shown to be better than the hybrids'. It has no vertex terms or vibrations, its gap of Si is 1.41 eV, or 26% over the 1.12 measured at room temperature, and a start from r²SCAN made seven crystals' gaps 6 to 15% narrower.", "monoclinic HfO₂": {"valence": -0.84, "conduction": 5.76}}}, "lowest held charges as the Fermi level rises through the gap of monoclinic HfO₂": {"HSE06": ["+1"], "HISS": ["+1"], "TASK": ["+1"], "r²SCAN": ["+1"]}, "charge_states": [{"charge": "+1", "formation_energy_eV": {"HSE06": -5.74, "HISS": -6.52, "r²SCAN": -5.17}, "in_HSE06": {"net_spin_moment_mu_B": 0, "atoms": [{"atom": "Na268", "bonds_angstrom": {"O209": 2.333, "O203": 2.385, "O207": 2.392, "O148": 2.665, "O131": 2.739}, "iao_charge": 0.85}], "new_bonds_angstrom": {"O131–Na268": 2.74, "O148–Na268": 2.67, "O203–Na268": 2.38, "O207–Na268": 2.39, "O209–Na268": 2.33}, "largest_move_of_a_host_atom_angstrom": {"within 5 Å": 0.21, "beyond": 0.07}, "included_correction_for_periodic_images_eV": 0.11, "near_atoms_angstrom": {"Na268": [0.0, 0.0, 0.0], "O209": [-1.6, 0.32, 1.66], "O203": [-1.01, -2.05, 0.69], "O207": [1.44, 1.77, 0.73], "O148": [2.56, -0.17, -0.73], "O131": [0.86, -1.18, 2.32], "Si173": [2.83, 1.06, 0.32], "O208": [1.52, -2.48, -1.15], "O144": [-3.12, 0.05, -0.41], "O132": [-0.92, -2.49, -1.87], "Hf4": [-1.04, -1.59, 2.65], "Si180": [-3.12, -0.13, 1.19], "Si188": [-1.24, -3.16, -0.41], "Si182": [2.92, -1.72, -1.05], "O243": [-1.0, 2.97, 1.7], "Si156": [0.55, -2.66, -2.45], "O258": [3.49, 0.45, 1.73]}}, "change of HSE06's formation energy in a cell of twice the area, eV": 0.0, "higher_forms_without_the_electronic_search": {"r²SCAN": [{"eV_higher": 0.59, "net_spin_moment_mu_B": 0, "new_bonds_angstrom": {"O131–Na268": 2.16, "O134–Na268": 2.47, "O143–Na268": 2.12, "O203–Na268": 2.27, "O208–Na268": 2.14, "O230–Na268": 2.57}}]}}], "charges_tried_and_not_held": {"HSE06": {"0": "an electron lay in the stack's own empty states, wholly or in part"}, "r²SCAN": {"0": "an electron lay in the stack's own empty states, wholly or in part"}}, "agreement_of_the_functionals": {"formation_energies_of_one_sign": "1 of 1"}, "run_times": ["r²SCAN relaxation in our DFT code (267 atoms): 128 s on 16 vCPUs (AMD EPYC).", "search of the defect's forms with the learned potential PET-MAD, 2 runs (268 atoms): 719 to 769 s each on 16 vCPUs (AMD EPYC).", "r²SCAN single point with a search for lower states in our DFT code (267 atoms): 174 s on 32 vCPUs (AMD EPYC).", "r²SCAN rough single points on the proposed forms in our DFT code, 4 runs (268 atoms): 215 to 309 s each on 16 vCPUs (AMD EPYC 9755, Intel Xeon 6975P-C).", "r²SCAN relaxation in our DFT code, 6 runs (268 atoms): 14 to 50 s each on one H100.", "relaxations with a learned potential, and not DFT, 2 runs (268 atoms): 10 to 13 s each on one shared H100.", "r²SCAN single point with a search for lower states in our DFT code (268 atoms): 20 s on one H100.", "HSE06 relaxation in our DFT code (267 atoms): 445 s on 32 vCPUs (AMD EPYC).", "HSE06 single point with a search for lower states in our DFT code (267 atoms): 61 s on one H200.", "HSE06 relaxation in our DFT code, 4 runs (268 to 535 atoms): 31 to 72 s each on one H100.", "HSE06 single point with a search for lower states in our DFT code (268 atoms): 66 s on one H100.", "HISS single point with a search for lower states in our DFT code (268 atoms): 85 s on one H100.", "HISS single point with a search for lower states in our DFT code (267 atoms): 89 s on one H200.", "TASK single point with a search for lower states in our DFT code (268 atoms): 22 s on one H100.", "TASK single point with a search for lower states in our DFT code (267 atoms): 20 s on one H200."]}